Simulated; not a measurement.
{"formula": "Ni5B3", "space_group": "I4/mcm", "property": "relaxed structure and formation energy", "method": {"name": "r²SCAN", "program": "dft", "known_error": "On alloys and other crystals with few anions or none in our tests, it missed measured formation enthalpies by 0.05 eV per atom and volumes by 1.5% on average. Its competing phases and elements may have used one too. Put on one zero, their energies agreed within 0.13 meV per atom in nine of ten, but about one magnetic run in fifty ended in another state."}, "notes": ["A learned potential took the relaxation's first steps, and DFT finished it. No distortion of lower symmetry was looked for, except any that an order of spins or orbitals brings, so the crystal may be unstable against one.", "The hull is built from a list of measured and predicted phases of these elements, in the same method. Most of those were relaxed by a learned potential and then loosely by DFT, which in a few left the potential's cell as it was.", "In our tests the cohesive energies of 22 transition metals missed by 0.4 eV per atom on average, and a compound carries its elements' errors in proportion.", "The states at the Fermi level are averaged over about 0.1 eV.", "A label such as Ni1 counts that element's sites, in the structure's order.", "The formation energy is relative to ferromagnetic fcc Ni and α-rhombohedral B.", "Our list of phases has no other structure of this formula, so none was compared."], "structure": {"cell": {"a": 5.155, "c": 10.156}, "sites": [["Ni", "4c", 0, 0, 0], ["Ni", "16l", 0.1726, 0.6726, 0.147], ["B", "4a", 0, 0, 0.25], ["B", "8h", 0.3775, 0.8775, 0]], "relaxed_in": "r²SCAN", "before_relaxation": {"source": "a calculated one, made by putting other elements into a structure from the Materials Project or the Crystallography Open Database and relaxing it with the learned potential PET-OMat", "space_group": "I4/mcm", "cell": {"a": 5.199, "c": 10.196}, "sites": [["Ni", "4c", 0, 0, 0], ["Ni", "16l", 0.1723, 0.6723, 0.147], ["B", "4a", 0, 0, 0.25], ["B", "8h", 0.3792, 0.8792, 0]]}}, "values": {"formation_energy_eV_per_atom": -0.248, "energy_above_hull_meV_per_atom": 38, "cohesive_energy_eV_per_atom": 5.48, "band_gap_eV": 0.0, "states_at_fermi_level_per_eV_per_atom": 0.45, "unenhanced_sommerfeld_coefficient_mJ_per_K2_per_mol_of_atoms": 1.05, "density_g_per_cm3": 8.02, "volume_Å3_per_atom": 8.43, "magnetic_order": "none", "dimensions_of_bonding": 3, "is_polar": false, "nearest_neighbours_Å": {"B–B": 1.79, "Ni–B": 2.05}, "neighbours": {"Ni1": "6 B (4 at 2.05 and 2 at 2.54 Å) and 8 Ni at 2.42 Å [NiB₆ octahedron, uneven bonds]", "Ni2": "5 B (1 at 2.11, 2 at 2.15 and 2 at 2.18 Å) and 10 Ni at 2.38 to 2.75 Å", "B1": "10 Ni (8 at 2.18 and 2 at 2.54 Å)", "B2": "1 B at 1.79 Å and 8 Ni (2 at 2.05, 2 at 2.11 and 4 at 2.15 Å)"}, "lowest_mixture_of_other_formulas": [{"formula": "Ni2B", "space_group": "I4/mcm", "share_of_atoms": 0.562, "formation_energy_eV_per_atom": -0.288, "structure_is_from": "the Materials Project"}, {"formula": "Ni4B3", "space_group": "Pnma", "share_of_atoms": 0.438, "formation_energy_eV_per_atom": -0.283, "structure_is_from": "the Materials Project"}], "energy_above_that_mixture_meV_per_atom": 38}, "notes_on_the_results": {"notes": ["No lower state came from starting with parallel spins."]}, "run_times": {"relaxation_and_ground_state": ["The learned potential PET-OMat, first guess at the structure, which DFT may not use (16 atoms): 10 s on 4 vCPUs (AMD EPYC).", "r²SCAN single point, 5 runs (16 atoms): from 9 s (75 k-points, spin-polarised) to 15 s (245 k-points, spin-polarised, light settings) on 4 vCPUs, summing to 59 s.", "r²SCAN relaxation (16 atoms, 245 k-points, 6 steps): 8 s on 16 vCPUs (AMD EPYC).", "r²SCAN relaxation (16 atoms, 800 k-points, 5 steps): 3 s on one H100 GPU.", "r²SCAN single point with band energies (16 atoms, 400 k-points, bands at 153 k-points): 22 s on 4 vCPUs (AMD EPYC).", "Together these used 8.2 vCPU-minutes and 3 s of an H100."]}}